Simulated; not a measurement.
{"formula": "Hf3TiAs2P2", "space_group": "P3m1", "property": "optical response and colour of a metal", "method": {"name": "r²SCAN", "program": "dft", "known_error": "In our tests on 21 metals, its reflectance near 633 nm missed the measured one by 4 percentage points in the median, but by 19 to 28 in copper, TiN and AuAl₂, and in an earlier test by 38 in VN."}, "notes": ["The spectrum is that of independent particles, without local fields or spin–orbit coupling. The free electrons' damping isn't calculated, but taken as 0.1 eV. The transitions between bands are smeared by 0.1 eV, and their lifetimes, which would smooth peaks and dips, are left out.", "A reflectance is a flat surface's at normal incidence, and the colour is that of its mirror reflection in daylight. They and ε are means over polarisations. The film is free-standing and has that mean ε, and the sunlight is AM1.5G. The sphere is far smaller than the wavelength, and a value for a range is a mean over photon energy. The dip is the lowest clear local minimum from 390 to 750 nm, and its place is only rough.", "The lowest plasmon is taken as the first energy at which ε₁ rises through zero with an ε₂ under 2, or under 5 if that zero is sharp. The strongest peak of energy loss can lie far higher. Over 8 eV ε₁ often grazes zero, so the plasmon can be many eV wide, and another zero could have counted. Its energy hasn't been tested against measurement."], "structure": {"cell": {"a": 3.68, "c": 12.356}, "sites": [["Hf", "1a", 0, 0, 0], ["Hf", "1a", 0, 0, 0.2815], ["Hf", "1b", "1/3", "2/3", 0.512], ["Ti", "1b", "1/3", "2/3", 0.7834], ["As", "1a", 0, 0, 0.6523], ["As", "1b", "1/3", "2/3", 0.1409], ["P", "1c", "2/3", "1/3", 0.3966], ["P", "1c", "2/3", "1/3", 0.8846]], "relaxed_in": "r²SCAN", "starting_structure": "a calculated one from the Open Quantum Materials Database"}, "values": {"unscreened_plasma_energy_of_free_electrons_eV": 2.82, "least_unscreened_plasma_energy_over_polarisations_eV": 2.07, "polarisation_of_plasmon_and_onset": "across c", "lowest_plasmon_eV": 19.6, "interband_onset_eV": null, "reflectance_percent": {"450 nm": 45, "550 nm": 47, "633 nm": 48, "650 nm": 49}, "permittivity_at_633_nm": {"ε1": 4.2, "ε2": 18}, "dip_in_reflectance": {"wavelength_nm": 400, "reflectance_percent": 41}, "interband_ε2": {"0.5 eV": 50, "0.75 eV": 42, "1 eV": 36, "1.25 eV": 29, "1.5 eV": 21, "2 eV": 18, "3 eV": 11, "5 eV": 9.3}, "colour_CIELAB": {"L*": 74, "a*": 1, "b*": 3, "C*": 3}, "sunlight_absorbed_by_an_opaque_piece_percent": 46, "daylight_through_a_10_nm_film_percent": 26, "width_of_hyperbolic_range_eV": 0.0, "absorption_of_a_small_sphere_in_water_um2_per_um3": {"400 to 700 nm": 15, "700 to 1350 nm": 5.7}, "mean_interband_ε2_from_800_to_2500_nm": 35}, "ground_state": {"method": "r²SCAN", "program": "dft", "energy_above_hull_meV_per_atom": 4, "magnetic_order": "none"}, "notes_on_the_results": {"notes": ["The free electrons' plasma energy is 2.82 eV (3.1 across c and 2.1 along c). The plasmon is given for light polarised across c, where the crystal conducts best. That polarisation's ε₁ first rises through zero at 1.78 eV, but with an ε₂ of 14 that is too damped to count as a plasmon. The lowest zero that is sharp, or has little loss, is the plasmon at 19.60 eV.", "Up to 8 eV, the mean ε₂ of the transitions between bands has a local peak of 14 at 3.6 eV. For light polarised across c, the ε₂ of the transitions between bands is already over 1 at 0.3 eV, the lowest energy that is looked at, so no onset is given. A clear window, in which it stays under 1 just above the plasmon, is looked for only where the plasmon lies under 5 eV.", "At 633 nm, depending on the polarisation, it reflects 45% across c and 55% along c, a contrast of 9 points by the unrounded values.", "The absorption of a small sphere of it in water has no strong, clear peak between 0.5 and 5 eV, but rises to 52 μm² per μm³ by 5 eV. The sphere's plasmon needs ε₁ near −3.5 and a small ε₂.", "From 2.23 eV to 3.69 eV, ε₁ is negative for one polarisation and positive for another, and that is the widest of several such stretches. But to count as hyperbolic it has to be larger in size than ε₂ in both, and no such range is 0.05 eV wide. Within that stretch it comes nearest at 2.84 eV, where ε is 5.1 + 11i across c and −5.2 + 15i along c."]}, "run_times": {"this_property": ["r²SCAN single point with independent-particle optics (8 atoms, 576 k-points, 130 bands, k·p interpolation between the k-points): 95 s on 4 vCPUs (AMD EPYC)."]}}